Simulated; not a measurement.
{"formula": "Ce6Si4S17", "space_group": "P-1", "property": "magnetic ground state among collinear orders", "method": {"name": "r²SCAN", "program": "dft", "known_error": "On compounds of Ce, Yb and the actinides in our tests, it told rightly whether a magnet has a net moment or is an antiferromagnet in 29 of 41, and gave moments to 30 of 43 that have no magnetic order. Its competing phases and elements may have used any of our builds. Put on one zero, their energies agreed within 0.13 meV per atom in nine of ten, but about one magnetic run in fifty ended in another state."}, "notes": ["The moments are spins alone, and a site's is that within a sphere whose radius is about 0.4 of its atom's shortest bond.", "A label such as Ce1 counts that element's sites, in the structure's order.", "r²SCAN leaves the 4f electron of trivalent Ce at the Fermi level, which can make an insulator a metal. A partly filled 4f shell has several states in r²SCAN, and a calculation can end in one that is up to 0.1 eV per atom above the lowest.", "Beside the open 4f shell of trivalent Ce, Eu or Yb, the gap in r²SCAN usually opens at the 4f levels, and was 4 to 8 times too narrow in our tests on five oxides.", "The moment on Ce is the spin alone, without the orbital moment, which opposes the spin and is usually larger."], "caution": "Some of these results are doubtful; see the notes after them.", "values": {"magnetic_order": "ferrimagnetic", "kind_of_order_is_decided_in_this_method": false, "net_moment_μB_per_formula_unit": 2.0, "magnetisation_T": 0.036, "site_moments_μB": {"Ce1": -0.99, "Ce2": -0.99, "Ce3": 1.0, "Ce4": 1.0, "Ce5": 1.0, "Ce6": 1.0}, "list_of_orders": [{"order": "spins opposed in none of the Ce1–Ce5 pairs at 4.30 Å, none of the Ce1–Ce4 pairs at 4.39 Å, none of the Ce3–Ce5 pairs at 4.57 Å, none of the Ce6–Ce6 pairs at 4.86 Å, all of the Ce3–Ce6 pairs at 4.97 Å, none of the Ce2–Ce6 pairs at 5.43 Å, all of the Ce2–Ce3 pairs at 5.50 Å and all of the Ce2–Ce6 pairs at 5.64 Å", "energy_meV_per_magnetic_atom": -0.1}, {"order": "spins opposed in none of the Ce1–Ce5 pairs at 4.30 Å, none of the Ce1–Ce4 pairs at 4.39 Å, none of the Ce3–Ce5 pairs at 4.57 Å, all of the Ce6–Ce6 pairs at 4.86 Å, none of the Ce3–Ce6 pairs at 4.97 Å, all of the Ce2–Ce6 pairs at 5.43 Å, none of the Ce2–Ce3 pairs at 5.50 Å and all of the Ce2–Ce6 pairs at 5.64 Å", "energy_meV_per_magnetic_atom": -0.1}, {"order": "spins opposed in none of the Ce1–Ce5 pairs at 4.30 Å, none of the Ce1–Ce4 pairs at 4.39 Å, all of the Ce3–Ce5 pairs at 4.57 Å, none of the Ce6–Ce6 pairs at 4.86 Å, none of the Ce3–Ce6 pairs at 4.97 Å, all of the Ce2–Ce6 pairs at 5.43 Å, all of the Ce2–Ce3 pairs at 5.50 Å and all of the Ce2–Ce6 pairs at 5.64 Å", "energy_meV_per_magnetic_atom": -0.1}, {"order": "spins opposed in all of the Ce1–Ce5 pairs at 4.30 Å, none of the Ce1–Ce4 pairs at 4.39 Å, none of the Ce3–Ce5 pairs at 4.57 Å, none of the Ce6–Ce6 pairs at 4.86 Å, none of the Ce3–Ce6 pairs at 4.97 Å, none of the Ce2–Ce6 pairs at 5.43 Å, none of the Ce2–Ce3 pairs at 5.50 Å and none of the Ce2–Ce6 pairs at 5.64 Å", "energy_meV_per_magnetic_atom": 0}]}, "structure": {"cell": {"a": 9.004, "b": 10.058, "c": 14.372, "alpha": 82.14, "beta": 86.82, "gamma": 89.3}, "sites": [["Ce", "2i", 0.0209, 0.2692, 0.4591], ["Ce", "2i", 0.0826, 0.5804, 0.1668], ["Ce", "2i", 0.1057, 0.8827, 0.8176], ["Ce", "2i", 0.3311, 0.9124, 0.342], ["Ce", "2i", 0.3686, 0.5671, 0.6759], ["Ce", "2i", 0.4472, 0.2376, 0.0009], ["Si", "2i", 0.231, 0.9384, 0.0985], ["Si", "2i", 0.2488, -0.0021, 0.5842], ["Si", "2i", 0.2513, 0.5589, 0.9241], ["Si", "2i", 0.2741, 0.5586, 0.3938], ["S", "2i", 0.0101, 0.8737, 0.1141], ["S", "2i", 0.0152, 0.9934, 0.6232], ["S", "2i", 0.0424, 0.6474, 0.9524], ["S", "2i", 0.0696, 0.6445, 0.7219], ["S", "2i", 0.1063, 0.7003, 0.3456], ["S", "2i", 0.1861, 0.4819, 0.5314], ["S", "2i", 0.2482, 0.1133, 0.1667], ["S", "2i", 0.2568, 0.3858, 0.8521], ["S", "2i", 0.2945, 0.8072, 0.5408], ["S", "2i", 0.2983, 0.4112, 0.3039], ["S", "2i", 0.3084, 0.1316, 0.4632], ["S", "2i", 0.3212, 0.9814, 0.9572], ["S", "2i", 0.3395, 0.4999, 0.0569], ["S", "2i", 0.3557, 0.0256, 0.7061], ["S", "2i", 0.3666, 0.7839, 0.1657], ["S", "2i", 0.3833, 0.7097, 0.8402], ["S", "2i", 0.4809, 0.6539, 0.3943]], "relaxed_in": "r²SCAN", "starting_structure": "a measured one from the Crystallography Open Database"}, "ground_state": {"method": "r²SCAN", "program": "dft", "energy_above_hull_meV_per_atom": 4}, "notes_on_the_results": {"notes": ["By their coarse meshes of k-points, the list's energies can be several meV off.", "The lowest orders that were compared lie within 1 meV per magnetic atom of each other, so in this method the crystal would order only below about 10 K, if at all, unless other pairs of spins couple more strongly.", "The magnetic order is undecided, since the lowest states are too close to rank with confidence. One of them has a net moment of 1.0 μB per formula unit, and the values are for another. Spins are opposed in all of the Ce1–Ce5 pairs at 4.30 Å and in all of the Ce1–Ce4 pairs at 4.39 Å. The pairs that S bridges at over 140° are Ce–S–Ce at 5.53 to 5.81 Å (141 to 155°), all parallel; and Ce–S–Ce at 5.67 to 6.09 Å (144 to 150°), all opposed.", "This is the lowest state found from 48 collinear starts. The list's distances and energies, per Ce, are from rougher runs with fewer k-points, on the structure relaxed from parallel spins. The order that ends lowest has all of Ce1–Ce5 at 4.30 Å, all of Ce1–Ce4 at 4.39 Å, none of Ce3–Ce5 at 4.57 Å, none of Ce6–Ce6 at 4.86 Å, none of Ce3–Ce6 at 4.97 Å, all of Ce2–Ce6 at 5.43 Å, all of Ce2–Ce3 at 5.50 Å and all of Ce2–Ce6 at 5.64 Å opposed. With the full k-points, and relaxed only where that promised a gain, this state lies 0.1 meV per Ce below the state that parallel spins led to. Relaxing this order promised next to no gain, so its structure is the one to which the parallel start relaxed. Some spins of a parallel start turned over by themselves, so there is no relaxed parallel state to compare with. The list leaves out further states, from −0.1 up."]}}